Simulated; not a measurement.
{"formula": "FrAl(SO4)2", "space_group": "P-3", "property": "refractive index and optical absorption", "method": {"name": "r²SCAN by independent particles, moved to HSE06's gap, without excitons, local fields, phonons or spin–orbit coupling", "program": "dft", "known_error": "In our tests on 54 crystals with direct gaps over 1.2 eV, it missed the refractive index measured below the gap by 3% on average, while Abbe numbers were about a quarter too high, and absorption near the edge was often only half the measured."}, "notes": ["The onsets share the error of HSE06's gap. In our tests on 19 crystals other than halides to which it gave over 6 eV, HSE06 missed the measured gap, mostly an edge of absorption, by 0.65 eV on average, and was usually too narrow.", "The remaining notes are on the crystal's structure and ground state.", "Nearly all the compounds of Fr from which the hull is built are copies of like elements' compounds, so a missing competing phase is likelier than usual.", "The gap in r²SCAN is typically 20 to 30% too narrow, by our tests."], "values": {"refractive_index_at_long_wavelengths": 1.58, "electronic_permittivity": 2.5, "refractive_index_at_589_nm": 1.59, "birefringence_at_long_wavelengths": 0.005, "birefringence_at_589_nm": 0.005, "abbe_number": 86, "onset_of_direct_absorption_at_1_per_μm_eV": 8.52, "onset_above_band_gap_eV": 1.13, "onset_of_direct_absorption_at_10_per_μm_eV": 9.52, "direct_absorption_at_589_nm_per_μm": 0, "efficiency_of_an_ideal_solar_cell_0.5_μm_thick_by_direct_absorption_percent": 0.0}, "structure": {"cell": {"a": 4.796, "c": 9.085}, "sites": [["Fr", "1a", 0, 0, 0], ["Al", "1b", 0, 0, 0.5], ["S", "2d", "1/3", "2/3", 0.3241], ["O", "2d", "1/3", "2/3", 0.1642], ["O", "6g", 0.0764, 0.35, 0.3784]], "relaxed_in": "r²SCAN", "starting_structure": "a guess, made by putting other elements into another crystal's structure, with its cell estimated from like compounds, by learned potentials and a fit to DFT's volumes"}, "ground_state": {"method": "r²SCAN", "program": "dft", "energy_above_hull_meV_per_atom": 0, "magnetic_order": "none"}, "notes_on_the_results": {"notes": ["Every transition is moved up by 1.12 eV, which makes the least direct gap 7.50 eV, as in HSE06. The band gap in HSE06 is 7.39 eV, and without phonons nothing is absorbed between the two.", "The transition across r²SCAN's least direct gap, at Γ, is forbidden or nearly so: its Kane energy 2|p|²/m is under 0.01 eV. The first transition at that point whose mean Kane energy is 1 eV or more lies 1.78 eV higher.", "Direct absorption that is under 1 per μm, but can still matter in a thick piece, begins at the least direct gap of 7.50 eV.", "The polarisations' onsets lie close together: their spread, from where one reaches 1 per μm to where all do, is 0.05 eV.", "Up to 15 eV, the mean ε₂, smoothed by 0.1 eV, has peaks of 3.3 at 11.8 eV and 3.8 at 13.5 eV."]}, "run_times": {"this_property": ["HSE06 single point (12 atoms, 32 k-points): 7 s on 16 vCPUs (AMD EPYC).", "r²SCAN single point with independent-particle optics, 2 runs (12 atoms, 108 k-points): 22 s (1 k-point for the optics, 27 empty bands) and 17 min (41 empty bands, k·p interpolation between the k-points) on 4 vCPUs (Intel Xeon).", "Together these used 70 vCPU-minutes."]}}